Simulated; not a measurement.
{"formula": "Mg5Pd2AuIn2", "space_group": "P4/mbm", "property": "electric field gradients and quadrupole couplings", "method": {"name": "r²SCAN", "program": "our DFT code", "known_error": "These runs use's own PAW data, which differ from the ground state's."}, "notes": ["The gradients are for atoms at rest. Vzz is the tensor's principal value of largest size. A coupling is the size of eQVzz/h, for the isotope's tabulated quadrupole moment Q (Stone, IAEA, INDC(NDS)-0833, 2021). A site's number counts its element's sites in the structure's order.", "Spin–orbit coupling is left out, which can move the gradients at and beside Au and In. In our tests it moved some heavy elements' by next to nothing, and Bi's in Bi₂Se₃ by over half."], "caution": "Some of these results are doubtful; see the notes after them.", "values": {"sites": {"Mg1": {"Vzz_1e21_V_per_m2": 2.4, "asymmetry": 0.67, "isotope": "25Mg", "quadrupole_coupling_size_MHz": 11.6, "highest_NQR_line_MHz": 3.23}, "Mg2": {"Vzz_1e21_V_per_m2": 2.24, "asymmetry": 0.57, "isotope": "25Mg", "quadrupole_coupling_size_MHz": 10.8, "highest_NQR_line_MHz": 3.05}, "Pd": {"Vzz_1e21_V_per_m2": -4.75, "asymmetry": 0.86, "isotope": "105Pd", "quadrupole_coupling_size_MHz": 75.8, "highest_NQR_line_MHz": 20.5}, "Au": {"Vzz_1e21_V_per_m2": -4.35, "asymmetry": 0.0, "Vzz_axis": "along c", "isotope": "197Au", "quadrupole_coupling_size_MHz": 57.5, "highest_NQR_line_MHz": 28.7}, "In": {"Vzz_1e21_V_per_m2": 4.89, "asymmetry": 0.66, "isotope": "115In", "quadrupole_coupling_size_MHz": 91.3, "highest_NQR_line_MHz": 14.7}}}, "structure": {"cell": {"a": 11.03, "c": 3.234}, "sites": [["Mg", "2c", 0, 0.5, 0.5], ["Mg", "8j", 0.0503, 0.1983, 0.5], ["Pd", "4g", 0.3648, 0.8648, 0], ["Au", "2a", 0, 0, 0], ["In", "4g", 0.1789, 0.6789, 0]], "relaxed_in": "r²SCAN", "starting_structure": "a calculated one from the Alexandria database"}, "ground_state": {"method": "r²SCAN", "program": "our DFT code", "energy_above_hull_meV_per_atom": 81, "magnetic_order": "none"}, "notes_on_the_results": {"notes": ["At Au, a coarser mesh of k-points changes the gradient by 5%.", "By Löwdin's projections in our DFT code, Au's d orbitals hold 9.83 electrons, and dxy + dx²−y² − (dxz + dyz)/2 − dz² is +0.01, with z along the axis of Vzz. These counts move charge from anions to cations, so they compare only between sites with like neighbours, and to about 0.03 electron. A positive imbalance makes Vzz more positive, but uneven p orbitals, which aren't counted, often outweigh it.", "The gradient at Pd is what is left of large parts that cancel. In our repeats of gradients over 0.3 × 10²¹ V/m² that passed our other checks, our DFT code's and VASP's sizes differed by over a quarter at 3 of 36 sites of Pd.", "The gradient at Au is less sure than the known error says. Those of linear gold(I) were 11 to 38% too small, and those of square-planar gold(III) up to 1.9 mm/s off, most of all where the measured one is near zero.", "At Mg1, Mg2, Pd and In, a coarser mesh of k-points may change the gradient by up to a quarter, or by 0.04 × 10²¹ V/m² where it is small.", "Where the asymmetry is near 1, Vzz's sign and axis say little."]}, "run_times": {"this_property": ["Our DFT code, r²SCAN single point with electric field gradients (20 atoms, 500 k-points): 2.6 min on 4 vCPUs (Intel Xeon).", "Our DFT code, r²SCAN single point with electric field gradients on a coarser k-mesh as a check (20 atoms, 256 k-points): 71 s on 4 vCPUs (Intel Xeon).", "Our DFT code, r²SCAN single point (20 atoms, 256 k-points): 31 s on 16 vCPUs (Intel Xeon).", "Together these used 24 vCPU-minutes."]}}